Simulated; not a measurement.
{"formula": "C3H5N5O3Zn", "space_group": "Cc", "property": "orbital make-up of the electronic states", "method": {"name": "r²SCAN+rVV10, with Löwdin's projections of the states", "program": "our DFT code", "known_error": "In our tests on 61 crystals, our DFT code and VASP agreed within 0.05 eV on a centre and 1 point on a share nine times in ten, but another choice of orbitals often changes a share by 10 to 60% of itself, and typically moves a centre by 0.1 eV, or by 0.3 for an early metal's d and 0.7 for a metal's p."}, "notes": ["Our DFT code projects the states on free atoms' orbitals, made orthogonal by Löwdin's method, and our own script averages over energy, so counts and shares are approximate.", "A shell's centre is the mean energy of the middle 80% of its filled states, over all its element's atoms, and its marks are the means around their 10% and 90% points. Its count includes its share of the bonds, so a formally empty shell has one too.", "In our tests against measurement (in arXiv:1505.05245 and arXiv:2007.11150), r²SCAN put the d states of Zn and Cd 1.6 to 3.2 eV too high.", "Energies are from the valence-band top, and states are counted down to −12 eV, or −17 for Zn 3d. A shell may have gaps between its marks, so its centre is a mean and needn't be a level. Weight in a distant band can pull a mark far out, and the centre too.", "The shares of the highest filled and the lowest empty state are means over any states that are degenerate with them. Those within 0.3 eV can differ, since a flatter band nearby can outweigh that state.", "The rest of the states lies in shells that aren't named, such as most elements' outer s, or in no orbital, as between the atoms. Most metals' empty p shells aren't projected on, so their neighbours' counts and shares take in part of that weight.", "The remaining notes are on the crystal's structure and ground state.", "The gap in r²SCAN+rVV10 is typically 20 to 30% too narrow, by our tests."], "caution": "Some of these results are doubtful; see the notes after them.", "structure": {"cell": {"a": 9.452, "b": 9.374, "c": 7.844, "beta": 113.2}, "sites": [["Zn", "4a", 0.0001, 0.0876, -0.0004], ["C", "4a", 0.0308, 0.3573, 0.8279], ["C", "4a", 0.2758, 0.2197, 0.2597], ["C", "4a", 0.3125, 0.0143, 0.6742], ["O", "4a", 0.1713, 0.3396, 0.89], ["O", "4a", 0.1874, 0.3143, 0.2716], ["O", "4a", 0.2642, 0.1327, 0.6071], ["N", "4a", 0.2169, 0.0934, 0.175], ["N", "4a", 0.3651, 0.4183, 0.6506], ["N", "4a", 0.4309, 0.2451, 0.3338], ["N", "4a", 0.4461, 0.4035, 0.8494], ["N", "4a", 0.4678, 0.0137, 0.2503], ["H", "4a", 0.0417, 0.4348, 0.2476], ["H", "4a", 0.0444, 0.1535, 0.3749], ["H", "4a", 0.2961, 0.3303, 0.6046], ["H", "4a", 0.2962, 0.4936, 0.125], ["H", "4a", 0.3753, 0.347, 0.8951]], "relaxed_in": "r²SCAN+rVV10", "starting_structure": "a measured one from the Crystallography Open Database"}, "values": {"filled_shells": {"Zn 3d": {"electrons_per_atom": 10.0, "centre_eV": -4.47, "lower_mark_eV": -5.4, "upper_mark_eV": -2.4}, "C 2p": {"electrons_per_atom": 1.7, "centre_eV": -6.3, "lower_mark_eV": -10.2, "upper_mark_eV": -3.6}, "O 2p": {"electrons_per_atom": 4.7, "centre_eV": -2.46, "lower_mark_eV": -6.2, "upper_mark_eV": -0.2}, "N 2p": {"electrons_per_atom": 4.0, "centre_eV": -4.75, "lower_mark_eV": -9.4, "upper_mark_eV": -0.6}, "H 1s": {"electrons_per_atom": 0.4, "centre_eV": -6.91, "lower_mark_eV": -8.5, "upper_mark_eV": -2.8}}, "shares_within_0.3_eV_of_the_valence_band_top_percent": {"O 2p": 65, "N 2p": 31, "Zn 3d": 2, "the rest": 2}, "shares_within_0.3_eV_of_the_conduction_band_bottom_percent": {"C 2p": 52, "O 2p": 21, "N 2p": 14, "H 1s": 2, "the rest": 10}, "shares_of_the_highest_filled_state_percent": {"O 2p": 79, "N 2p": 18, "Zn 3d": 1, "the rest": 2}, "shares_of_the_lowest_empty_state_percent": {"C 2p": 51, "O 2p": 21, "N 2p": 13, "H 1s": 4, "the rest": 11}}, "ground_state": {"method": "r²SCAN+rVV10", "program": "our DFT code", "energy_above_hull_meV_per_atom": 60, "magnetic_order": "none"}, "notes_on_the_results": {"notes": ["What a shell has below the lowest energy that is counted, as in the 2s bands of N, O and F, is left out, so its count can be short. That limit may run through a band here, so the marks and centres of C 2p may depend on it."]}, "run_times": {"this_property": ["Our DFT code, r²SCAN+rVV10 single point with density of states (34 atoms, 4×4×4 k-mesh, 648-point k-mesh for the density of states): 84 s on 16 vCPUs (AMD EPYC)."]}}